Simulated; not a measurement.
{"formula": "SiC", "crystal": "4H-SiC", "space_group": "P6_3mc", "property": "how much a point defect lowers the lattice thermal conductivity", "of": {"defect": "a vacancy on Si's site", "site": "2a (0, 0, 0)", "charge": 2, "unpaired_electrons": 0, "masses_amu": {"Si": 28.1}, "1e20_per_cm3_as_percent_of_the_atoms": 0.1}, "series": ["Defects on Si's site in 4H-SiC, at a charge of +2, as scatterers of heat", "A vacancy on Si's site in 4H-SiC, at 2a (0, 0, 0), at each charge, as a scatterer of heat", "A vacancy on Si's site in different crystals, at a charge of +2, as a scatterer of heat"], "method": {"programs": "VASP 6.6.1 for the forces, phono3py 4.13 for three-phonon scattering and the Boltzmann equation, FourPhonon 1.3 for four-phonon scattering, and our own scripts for the sum over the three lowest branches, isotope scattering (by Tamura's formula), relaxations, force constants and T-matrix", "steps": ["The defect was relaxed in r²SCAN from only 3 starting structures, which ended within 0.01 eV of each other, and the lowest was kept, so a lower structure may have been missed. Its charge and spin were chosen to give a closed shell, and we haven't checked that this charge is the stable one at any Fermi level.", "It was relaxed in r²SCAN in supercells of 72 and 256 sites, and from r²SCAN's structure in HSE06 and in PBEsol in 72, each at that method's own lattice constants, in a uniform background charge. Since one k-point can distort a defect in the small supercell, r²SCAN relaxed it there with 3 symmetric ones, and the force that one alone then leaves was taken out of the other two methods' relaxations. Its distances and stretching constants are given for the large supercell in r²SCAN, and for the small one in the other two.", "In each of those, force constants were calculated for the first neighbours of the vacant site, and for any far-moved or spin-bearing atoms and their neighbours, by moves of ±0.02 Å, with symmetry used for equivalent atoms. In r²SCAN's small supercell that was done for the nearest 17 atoms, out to about the second neighbours, and every method takes the outer ones' part from there. HSE06 and PBEsol take the change from the small supercell to the large one from r²SCAN. Further out, to about 8 Å, the change in the force constants comes from the defect's strain and the pure crystal's third-order constants.", "Each phonon's rate of scattering is the T-matrix's, which holds to all orders for one defect in an endless crystal (after Mingo and others, 2010). It's averaged over the defect's orientations, multiplied by the concentration, and added to the phonon's other rates. A rate that is given for a frequency is a weighted mean over the phonons within about 12% of it, each scaled to it as the fourth power (or within about 20% and as the square, for the pure crystal's). So near a sharp resonance it can be far from the rate at that very frequency. Mass and bonds interfere, so their separate parts don't add up to the whole. A resonance here is a frequency at which one scattering channel's phase shift rises through an odd multiple of π/2, where that channel scatters as strongly as it can. It may be sharp or very broad, and is counted only if the shift goes on by at least 0.1π before it falls back. The shifts are found with the crystal's spectrum smoothed over about 0.2% of its highest frequency, so a resonance that needs a sharper feature of that spectrum, such as a flat band's edge, isn't counted. In 200 tests on coarser grids of frequencies and wavevectors, 96% gave the same result within 3%. In the others the lowest resonance moved by up to 60%, or was found on only one grid.", "The pure crystal was relaxed in each method, at 0 K and with no thermal expansion. HSE06's was relaxed in r²SCAN with the hybrid's change in the forces and stress added, as found in a supercell of 72 atoms.", "Its harmonic force constants come from moving each atom by ±0.02 Å, in r²SCAN in a supercell of 256 atoms. HSE06's and PBEsol's are those, plus the method's own difference from r²SCAN in 72 atoms. Each supercell has one k-point, away from Γ, and a cutoff of 420 eV. The dipoles' long-range part has VASP's Born charges in PBEsol, and the electronic permittivity in r²SCAN from our DFT code. It's multiplied by 1.02 in HSE06 and 0.92 in PBEsol, as fitted to their distant force constants.", "Its third- and fourth-order constants were fitted to the forces in small, randomly shaken supercells, in r²SCAN and in PBEsol. HSE06 has no fit of its own. It takes r²SCAN's, with the third order multiplied by 1.03, the ratio of the two methods' cubic forces in one shaken supercell.", "The conductivity is the lattice's alone, with three-phonon, four-phonon and natural isotope scattering, and is a mean over directions unless one is named. Relaxation times were summed over a mesh of 3,703 wavevectors, except in the three lowest branches, which our own script summed over 6,000 distinct ones that crowd towards Γ. There the three- and four-phonon rates are interpolated, with the three-phonon ones near Γ calculated on meshes two and four times as fine. For longer waves than were calculated, both are taken to fall as the square of the frequency. What the full solution of the Boltzmann equation adds to the relaxation times' result was taken from a mesh of 1,125 wavevectors, and the tunnelling between branches was added."], "known_error": "This method missed our pass mark against measurements at 300 K. For 11 impurities that give few free carriers, r²SCAN's added thermal resistivity is typically off by a factor of 1.6, either way, where the mark was 1.5. The worst three are off by 2.5 to 3, and the conductivity itself typically by 22%. Of 21 pairs of their samples that differ clearly, 15 are in the right order. A twelfth impurity gave no result. It's much worse for dopants that give free carriers. For five in Si, 3C-SiC and GaN, the measured added resistivity is typically four times r²SCAN's, and can be far more, probably because the carriers' own scattering is left out. So these values aren't those of a crystal with that many free carriers. The change in the force constants is cut off beyond the nearest atoms, in every method alike. Against r²SCAN's own forces for a frozen sound wave, on ten dopants, that put the bonds' part of the scattering off by about 10% in the middle of the acoustic band, and by a typical factor of 1.5 (2.7 at worst) at the lowest frequencies tested, either way. Against published calculations of 12 defects, r²SCAN's added resistivity is within 40% for nine. For three shallow dopants it's about two to four times smaller than theirs, which we haven't explained."}, "results": {"r²SCAN": {"mean_conductivity_at_300_K_without_free_carriers_W_per_m_K": {"pure": 412, "1e17 per cm³": 410, "1e18 per cm³": 395, "1e19 per cm³": 301, "1e20 per cm³": 132, "1e21 per cm³": 38.5}, "defects_per_cm3_that_lower_it_by": {"a tenth": 2.7e+18, "half": 3.5e+19}, "with_1e20_defects_per_cm3": {"fall_at_300_K_percent": 68, "added_thermal_resistivity_at_300_K_m_K_per_kW": 5.2, "other_conductivities_W_per_m_K": {"across c, at 300 K": {"pure": 438, "with_defects": 134}, "along c, at 300 K": {"pure": 360, "with_defects": 126}, "at 200 K": {"pure": 898, "with_defects": 199}, "at 400 K": {"pure": 260, "with_defects": 102}, "at 600 K": {"pure": 150, "with_defects": 74.1}, "with boundaries that limit free paths to 20 nm, at 300 K": {"pure": 32.1, "with_defects": 20.8}, "with boundaries that limit free paths to 100 nm, at 300 K": {"pure": 93.8, "with_defects": 38.4}, "with boundaries that limit free paths to 1000 nm, at 300 K": {"pure": 233, "with_defects": 65.0}}, "below_which_half_of_the_heat_is_carried_by_relaxation_times_at_300_K": {"frequency_THz": {"pure": 5.1}, "free_path_nm": {"pure": 700}}, "mean_scattering_rates_of_phonons_at_300_K_per_ns": {"2 THz": {"by_the_defects": 1.6, "in_the_pure_crystal": 1.9}, "3 THz": {"by_the_defects": 8.2, "in_the_pure_crystal": 6.6}, "4 THz": {"by_the_defects": 27, "in_the_pure_crystal": 6.6}, "6 THz": {"by_the_defects": 150, "in_the_pure_crystal": 22}, "8 THz": {"by_the_defects": 260, "in_the_pure_crystal": 30}, "12 THz": {"by_the_defects": 160, "in_the_pure_crystal": 100}}}, "lowest_resonance": {"frequency_THz": 11}, "the_neighbours_of_the_empty_site": [{"to": "3 C", "distance_Å": 2.09}, {"to": "1 C", "distance_Å": 2.14}], "Si's_neighbours_in_the_pure_crystal": [{"to": "4 C", "distance_Å": 1.88, "stretching_constant_eV_per_Å2": 10.2}]}, "HSE06": {"mean_conductivity_at_300_K_without_free_carriers_W_per_m_K": {"pure": 454, "1e17 per cm³": 451, "1e18 per cm³": 429, "1e19 per cm³": 310, "1e20 per cm³": 128, "1e21 per cm³": 36.4}, "defects_per_cm3_that_lower_it_by": {"a tenth": 2e+18, "half": 2.7e+19}, "with_1e20_defects_per_cm3": {"fall_at_300_K_percent": 72, "added_thermal_resistivity_at_300_K_m_K_per_kW": 5.6, "other_conductivities_W_per_m_K": {"across c, at 300 K": {"pure": 482, "with_defects": 130}, "along c, at 300 K": {"pure": 396, "with_defects": 122}, "at 200 K": {"pure": 973, "with_defects": 188}, "at 400 K": {"pure": 287, "with_defects": 101}, "at 600 K": {"pure": 165, "with_defects": 74.3}, "with boundaries that limit free paths to 20 nm, at 300 K": {"pure": 33.0, "with_defects": 21.1}, "with boundaries that limit free paths to 100 nm, at 300 K": {"pure": 98.2, "with_defects": 38.2}, "with boundaries that limit free paths to 1000 nm, at 300 K": {"pure": 251, "with_defects": 62.4}}, "below_which_half_of_the_heat_is_carried_by_relaxation_times_at_300_K": {"frequency_THz": {"pure": 5.1}, "free_path_nm": {"pure": 820}}, "mean_scattering_rates_of_phonons_at_300_K_per_ns": {"2 THz": {"by_the_defects": 1.9, "in_the_pure_crystal": 1.8}, "3 THz": {"by_the_defects": 10, "in_the_pure_crystal": 6.0}, "4 THz": {"by_the_defects": 36, "in_the_pure_crystal": 5.9}, "6 THz": {"by_the_defects": 200, "in_the_pure_crystal": 20}, "8 THz": {"by_the_defects": 270, "in_the_pure_crystal": 30}, "12 THz": {"by_the_defects": 160, "in_the_pure_crystal": 91}}}, "lowest_resonance": {"frequency_THz": 7.5}, "the_neighbours_of_the_empty_site": [{"to": "3 C", "distance_Å": 2.11}, {"to": "1 C", "distance_Å": 2.17}], "Si's_neighbours_in_the_pure_crystal": [{"to": "4 C", "distance_Å": 1.88, "stretching_constant_eV_per_Å2": 10.7}]}, "PBEsol": {"mean_conductivity_at_300_K_without_free_carriers_W_per_m_K": {"pure": 415, "1e17 per cm³": 412, "1e18 per cm³": 394, "1e19 per cm³": 290, "1e20 per cm³": 121, "1e21 per cm³": 35.3}, "defects_per_cm3_that_lower_it_by": {"a tenth": 2.2e+18, "half": 2.9e+19}, "with_1e20_defects_per_cm3": {"fall_at_300_K_percent": 71, "added_thermal_resistivity_at_300_K_m_K_per_kW": 5.8, "other_conductivities_W_per_m_K": {"across c, at 300 K": {"pure": 440, "with_defects": 124}, "along c, at 300 K": {"pure": 363, "with_defects": 116}, "at 200 K": {"pure": 888, "with_defects": 179}, "at 400 K": {"pure": 262, "with_defects": 95.2}, "at 600 K": {"pure": 151, "with_defects": 69.9}, "with boundaries that limit free paths to 20 nm, at 300 K": {"pure": 31.6, "with_defects": 20.2}, "with boundaries that limit free paths to 100 nm, at 300 K": {"pure": 92.0, "with_defects": 36.6}, "with boundaries that limit free paths to 1000 nm, at 300 K": {"pure": 230, "with_defects": 60.5}}, "below_which_half_of_the_heat_is_carried_by_relaxation_times_at_300_K": {"frequency_THz": {"pure": 4.9}, "free_path_nm": {"pure": 850}}, "mean_scattering_rates_of_phonons_at_300_K_per_ns": {"2 THz": {"by_the_defects": 2.1, "in_the_pure_crystal": 2.2}, "3 THz": {"by_the_defects": 11, "in_the_pure_crystal": 6.0}, "4 THz": {"by_the_defects": 37, "in_the_pure_crystal": 5.8}, "6 THz": {"by_the_defects": 200, "in_the_pure_crystal": 23}, "8 THz": {"by_the_defects": 250, "in_the_pure_crystal": 35}, "12 THz": {"by_the_defects": 150, "in_the_pure_crystal": 100}}}, "lowest_resonance": {"frequency_THz": 7.3}, "the_neighbours_of_the_empty_site": [{"to": "3 C", "distance_Å": 2.12}, {"to": "1 C", "distance_Å": 2.16}], "Si's_neighbours_in_the_pure_crystal": [{"to": "4 C", "distance_Å": 1.89, "stretching_constant_eV_per_Å2": 10.3}]}}, "agreement": "At 300 K, 1e20 of these defects per cm³ lower the mean conductivity by 68% in r²SCAN, 72% in HSE06 and 71% in PBEsol. So the methods agree closely on the added resistivity, whose largest value is 1.13 times the smallest. The lowest resonance is at 11 THz in r²SCAN, 7.5 THz in HSE06 and 7.3 THz in PBEsol.", "structure": {"host": {"cell_in_Å": {"r²SCAN": {"a": 3.076, "c": 10.071}, "HSE06": {"a": 3.069, "c": 10.048}, "PBEsol": {"a": 3.079, "c": 10.08}}, "sites_in_r²SCAN": [["Si", "2a", 0.0, 0.0, 0.0], ["Si", "2b", 0.3333, 0.6667, 0.25], ["C", "2a", 0.0, 0.0, 0.1874], ["C", "2b", 0.3333, 0.6667, 0.4381]], "starting_structure": "a calculated one from the Alexandria database"}, "nearby_atoms_in_r²SCAN_in_Å_from_the_empty_site_with_x_along_a_and_y_in_the_plane_of_a_and_b": [["C", 1.7, 0.98, -0.68], ["C", -1.71, 0.98, -0.68], ["C", -0.01, -1.98, -0.68], ["C", 0.0, 0.0, 2.14], ["Si", 3.08, -0.03, 0.03], ["Si", 1.52, 2.69, 0.03], ["Si", -3.08, -0.04, 0.03], ["Si", -1.52, 2.69, 0.02], ["Si", 1.57, -2.66, 0.02], ["Si", -1.57, -2.65, 0.03], ["Si", 1.55, 0.89, -2.54], ["Si", 0.0, 1.82, 2.52], ["Si", 1.57, -0.91, 2.52], ["Si", -1.55, 0.89, -2.54], ["Si", -1.57, -0.91, 2.53], ["Si", 0.0, -1.79, -2.54], ["C", 0.0, 0.0, -3.13]]}, "notes": {"on all the methods": ["These values are for this defect alone, spread at random, with no clusters or precipitates. The higher concentrations may be far more than the crystal can dissolve.", "A charged defect comes with free carriers or with other defects that balance its charge, and their own scattering is left out, as is any heat that carriers conduct. For a shallow dopant, the free carriers can scatter more than the dopant does.", "The charge's pull on the ions is included only within the supercell. In 16 tests in r²SCAN, carrying it on to 11 Å by Coulomb's law typically raised the added resistivity by about 10% (from −4 to +21%), so it's probably a little low here, unless other charges screen that pull. The rates at the lowest frequencies typically rose by half, and at most nearly threefold, while some others fell. In 56 more tests it moved the lowest resonance by over 10% in about a tenth, and at most by a factor of two.", "Spin–orbit coupling is left out.", "In r²SCAN, the added resistivity at 1e20 per cm³ changes by 3.9% without the finest mesh of wavevectors, by relaxation times, and by 30% if the second neighbours' own force constants come from the strain alone. So the change in the bonds reaches far, and some of it probably lies beyond the atoms that were moved.", "The pure crystal's own force constants and scattering rates were calculated once beforehand, in 392 core-hours, which the runs below leave out.", "VASP prints its BRMIX warning once in a charged cell's first, rough run, since that starts from neutral atoms' density. That one is harmless."], "on r²SCAN": ["Its highest filled level lies only 0.11 eV below the lowest empty one of that spin. The force constants are sensitive to that gap, and phonons may also scatter by exciting the electrons, which is left out."], "on PBEsol": ["Its highest filled level lies only 0.29 eV below the lowest empty one of that spin. The force constants are sensitive to that gap, and phonons may also scatter by exciting the electrons, which is left out."]}, "run_times": ["r²SCAN relaxation in VASP, 5 runs (71 to 255 atoms): 419 to 1,667 s each on 32 vCPUs (AMD EPYC, Intel Xeon).", "r²SCAN relaxation in VASP (71 atoms): 42 s on 16 vCPUs (AMD EPYC).", "r²SCAN force constants in VASP (71 atoms): 1,375 s on 16 vCPUs (AMD EPYC).", "the change in the force constants, and the supercell's stability, 4 runs: 2 to 3 s each on 4 vCPUs (AMD EPYC, Intel Xeon).", "r²SCAN force constants in VASP, 2 runs (255 atoms): 1,976 to 2,241 s each on 32 vCPUs (AMD EPYC, Intel Xeon).", "the T-matrix, and the Boltzmann equation in phono3py, 3 runs: 215 to 395 s each on 16 vCPUs (AMD EPYC).", "the scattering's phase shifts, for any resonances, 3 runs: 67 to 89 s each on 16 vCPUs (AMD EPYC, Intel Xeon).", "HSE06 relaxation in VASP (71 atoms): 385 s on 16 vCPUs (AMD EPYC).", "HSE06 force constants in VASP (71 atoms): 826 s on 16 vCPUs (AMD EPYC).", "PBEsol relaxation in VASP (71 atoms): 68 s on 16 vCPUs (AMD EPYC).", "PBEsol force constants in VASP (71 atoms): 168 s on 16 vCPUs (Intel Xeon)."]}